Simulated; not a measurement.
{"formula": "Ni2RuGa3", "space_group": "P4/mmm", "property": "optical response and colour of a metal", "method": {"name": "r²SCAN", "program": "dft", "known_error": "In our tests on 21 metals, its reflectance near 633 nm missed the measured one by 4 percentage points in the median, but by 19 to 28 in copper, TiN and AuAl₂, and in an earlier test by 38 in VN."}, "notes": ["The spectrum is that of independent particles, without local fields or spin–orbit coupling. The free electrons' damping isn't calculated, but taken as 0.1 eV. The transitions between bands are smeared by 0.1 eV, and their lifetimes, which would smooth peaks and dips, are left out.", "A reflectance is a flat surface's at normal incidence, and the colour is that of its mirror reflection in daylight. They and ε are means over polarisations. The film is free-standing and has that mean ε, and the sunlight is AM1.5G. The sphere is far smaller than the wavelength, and a value for a range is a mean over photon energy.", "The lowest plasmon is taken as the first energy at which ε₁ rises through zero with an ε₂ under 2, or under 5 if that zero is sharp. The strongest peak of energy loss can lie far higher. Over 8 eV ε₁ often grazes zero, so the plasmon can be many eV wide, and another zero could have counted. Its energy hasn't been tested against measurement."], "structure": {"cell": {"a": 3, "c": 8.344}, "sites": [["Ni", "2g", 0, 0, 0.342], ["Ru", "1a", 0, 0, 0], ["Ga", "1d", 0.5, 0.5, 0.5], ["Ga", "2h", 0.5, 0.5, 0.1722]], "relaxed_in": "r²SCAN", "starting_structure": "a calculated one from the Alexandria database"}, "values": {"unscreened_plasma_energy_of_free_electrons_eV": 5.36, "least_unscreened_plasma_energy_over_polarisations_eV": 3.84, "polarisation_of_plasmon_and_onset": "across c", "lowest_plasmon_eV": 19.24, "interband_onset_eV": null, "reflectance_percent": {"450 nm": 40, "550 nm": 48, "633 nm": 52, "650 nm": 54}, "permittivity_at_633_nm": {"ε1": -2.3, "ε2": 15}, "interband_ε2": {"0.5 eV": 40, "0.75 eV": 25, "1 eV": 25, "1.25 eV": 22, "1.5 eV": 18, "2 eV": 14, "3 eV": 8.9, "5 eV": 9.9}, "plasmonic_quality_−ε1/ε2_at_633_nm": 0.16, "colour_CIELAB": {"L*": 75, "a*": -1, "b*": 8, "C*": 8}, "sunlight_absorbed_by_an_opaque_piece_percent": 43, "daylight_through_a_10_nm_film_percent": 33, "width_of_hyperbolic_range_eV": 0.0, "absorption_of_a_small_sphere_in_water_um2_per_um3": {"400 to 700 nm": 20, "700 to 1350 nm": 6.4}, "mean_interband_ε2_from_800_to_2500_nm": 25}, "ground_state": {"method": "r²SCAN", "program": "dft", "energy_above_hull_meV_per_atom": 38, "magnetic_order": "none"}, "notes_on_the_results": {"notes": ["The free electrons' plasma energy is 5.36 eV (6.0 across c and 3.8 along c). The plasmon is given for light polarised across c, where the crystal conducts best. That polarisation's ε₁ first rises through zero at 2.86 eV, but with an ε₂ of 9.2 that is too damped to count as a plasmon. The lowest zero that is sharp, or has little loss, is the plasmon at 19.24 eV.", "Up to 8 eV, the mean ε₂ of the transitions between bands has a local peak of 13 at 6.0 eV. For light polarised across c, the ε₂ of the transitions between bands is already over 1 at 0.3 eV, the lowest energy that is looked at, so no onset is given. A clear window, in which it stays under 1 just above the plasmon, is looked for only where the plasmon lies under 5 eV.", "At 633 nm, by axis, ε is −3.8 + 14i across c and 0.74 + 16i along c. Depending on the polarisation, it reflects 54% across c and 50% along c, a contrast of 4 points.", "Between 0.5 and 5 eV, a small sphere of it in water absorbs with its most prominent peak at 3.60 eV, where its cross-section for each volume is 32 μm² per μm³ and ε is 1.3 + 7.3i for the polarisation that absorbs most. The sphere's plasmon needs ε₁ near −3.5 and a small ε₂.", "From 1.47 eV to 2.86 eV, ε₁ is negative for one polarisation and positive for another, and that is the widest of several such stretches. But to count as hyperbolic it has to be larger in size than ε₂ in both, and no such range is 0.05 eV wide. Within that stretch it comes nearest at 1.68 eV, where ε is −6.6 + 17i across c and 3.5 + 17i along c."]}, "run_times": {"this_property": ["r²SCAN single point with independent-particle optics (6 atoms, 768 k-points, 192-point k-mesh for the optics, 87 bands, k·p interpolation between the k-points): 41 s on 4 vCPUs (AMD EPYC)."]}}